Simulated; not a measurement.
{"formula": "Sc3RhO6", "space_group": "R-3", "property": "elastic stiffness", "method": {"name": "r²SCAN, from the stresses under strains of about 1% with the atoms relaxed, at 0 K", "program": "dft", "known_error": "In our tests of r²SCAN on semiconductors and insulators without moments, the bulk modulus was typically 6% from the measured one (167 crystals), and the shear modulus 4%, mostly too high (57)."}, "notes": ["The constants are the independent ones, in Voigt's notation, with x along a and y in the plane of a and b.", "The first three moduli are a polycrystal's, as Hill's means of Reuss's and Voigt's bounds, and they give the sound speeds and the Debye temperature. The hydrostatic bulk modulus is a single crystal's, in the limit of zero pressure. The minimum conductivity is Cahill's estimate of what vibrations alone would carry in the same solid fully disordered, at high temperature, and isn't the crystal's.", "An elastically stable crystal can still have unstable vibrations.", "The remaining notes are on the crystal's structure and ground state.", "In our tests on compounds of Rh, Ir, Pd, Pt or Au with oxygen or a halogen, the gap in r²SCAN was typically 30 to 50% narrower than HSE06's, which may itself be too wide."], "values": {"bulk_modulus_GPa": 194, "shear_modulus_GPa": 72.5, "young_modulus_GPa": 193, "poisson_ratio": 0.33, "elastically_stable": true, "elastic_constants_GPa": {"C11": 299, "C12": 131, "C13": 158, "C33": 256, "C44": 74.4, "C14": -2.1, "C15": -0.5}, "density_g_per_cm3": 4.77, "hydrostatic_bulk_modulus_GPa": 194, "bulk_modulus_bounds_GPa": [194, 194], "shear_modulus_bounds_GPa": [71.3, 73.7], "universal_anisotropy_index": 0.16, "bulk_over_shear_modulus": 2.68, "young_moduli_along_x_y_z_GPa": [196, 196, 140], "linear_compressibilities_along_x_y_z_per_TPa": [1.63, 1.63, 1.89], "longitudinal_sound_speed_km_per_s": 7.8, "transverse_sound_speed_km_per_s": 3.9, "mean_sound_speed_km_per_s": 4.37, "debye_temperature_K": 575, "minimum_lattice_thermal_conductivity_W_per_m_K": 1.7}, "structure": {"cell": {"a": 8.832, "c": 10.318}, "sites": [["Sc", "18f", 0.0429, 0.2665, 0.2051], ["Rh", "3a", 0, 0, 0], ["Rh", "3b", 0, 0, 0.5], ["O", "18f", 0.0226, 0.2135, 0.4009], ["O", "18f", 0.0278, 0.1871, 0.8724]], "relaxed_in": "r²SCAN", "starting_structure": "a calculated one from the Alexandria database"}, "ground_state": {"method": "r²SCAN", "program": "dft", "energy_above_hull_meV_per_atom": 5, "magnetic_order": "none"}, "run_times": {"this_property": ["r²SCAN relaxation in a fixed cell for the elastic constants, 5 runs (20 atoms, 81 k-points): from 8 s (2 steps) to 21 s (4 steps) on 16 vCPUs (AMD EPYC), summing to 82 s."]}}